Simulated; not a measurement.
{"formula": "Y4SiSbSe2", "space_group": "P2/m", "property": "Bader charges", "method": {"name": "r²SCAN+rVV10, with Bader's analysis of the density", "program": "our DFT code", "known_error": "In our tests on over 100 crystals, our DFT code's and VASP's mean charges of an element differed by 0.01 e in the median, and by about 0.3 e at most, in perchlorates, where our DFT code's match a calculation with all the electrons."}, "notes": ["Sites are numbered by element in the order of the structure's list, and are given only where an element's atoms differ by 0.05 e or more.", "A Bader charge is not an oxidation state: in a salt it's usually smaller, and in an alloy it also counts how the atoms share the space.", "Our own script averages the atoms' charges, and gives any maximum of the density on a bond between two like atoms of a non-metal or metalloid to those atoms.", "Electrons between the atoms, as in an electride, count as an atom's unless the density has a maximum there.", "The values leave out spin–orbit coupling."], "structure": {"cell": {"a": 7.208, "b": 4.163, "c": 7.257, "beta": 109.37}, "sites": [["Y", "2m", 0.2477, 0, 0.7631], ["Y", "2n", 0.2406, 0.5, 0.2353], ["Si", "1a", 0, 0, 0], ["Sb", "1f", 0, 0.5, 0.5], ["Se", "1e", 0.5, 0.5, 0], ["Se", "1g", 0.5, 0, 0.5]], "relaxed_in": "r²SCAN+rVV10", "starting_structure": "a calculated one from the Alexandria database"}, "values": {"mean_charges_e": {"Y": 1.74, "Si": -2.14, "Sb": -1.79, "Se": -1.52}, "charges_of_unlike_sites_e": {"Se1": -1.54, "Se2": -1.49}, "mean_basin_volumes_Å3": {"Y": 16.2, "Si": 34.8, "Sb": 38.9, "Se": 33.4}}, "ground_state": {"method": "r²SCAN+rVV10", "program": "our DFT code", "energy_above_hull_meV_per_atom": 39, "magnetic_order": "none"}, "run_times": {"this_property": ["Our DFT code, r²SCAN+rVV10 single point with Bader charges (8 atoms, 420 k-points): 12 s on 16 vCPUs (AMD EPYC)."]}}